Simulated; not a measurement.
{"formula": "Hf2N2S", "space_group": "Immm", "property": "surface energy and band edges", "of": {"face": "(1 0 1)", "termination": "Hf, with N at 0.16 Å beneath it as cut"}, "method": {"name": "r²SCAN on a slab, with HSE06 for the band edges that are marked so", "program": "dft", "known_error": "In our tests on ten faces, ionisation energies were on average 0.4 eV off in HSE06 and 0.8 in r²SCAN, and up to 1.1 and 1.7 too low (MgO), and seven faces' affinities 0.3 and 0.4 eV off on average, and up to 0.9 and 1.2; the surface energy is untested."}, "notes": ["The cut breaks 8.1 Hf–N (2.12 Å) and 8.1 Hf–S (2.65 Å) bonds per nm², for the two new faces together.", "The slab is bare and stoichiometric. A learned potential (PET-OMat) chose its cut and starting positions, from which r²SCAN relaxed it, with its middle held. A reconstruction may have been missed.", "The values leave out spin–orbit coupling.", "The remaining notes are on the crystal's structure and ground state.", "A real form can lie above another if it is made at high pressure or temperature. DFT can also misrank two forms, as r²SCAN puts rutile above anatase, and hcp Co above bcc.", "The gap in r²SCAN is typically 20 to 30% too narrow, by our tests."], "caution": "The crystal's structure or ground state is in some doubt; see the notes after the results.", "values": {"surface_energy_J_per_m2": 1.5, "ionisation_energy_eV": 4.07, "electron_affinity_eV": 1.58, "ionisation_energy_hse06_eV": 4.43, "electron_affinity_hse06_eV": 1.23, "gap_at_face_eV": 2.48, "tensile_surface_stress_averaged_over_directions_N_per_m": 1.5, "outer_atoms_move_out_from_slab_middle_A": {"Hf": -0.22}}, "structure": {"cell": {"a": 3.504, "b": 4.13, "c": 11.454}, "sites": [["Hf", "4i", 0, 0, 0.174], ["N", "4j", 0.5, 0, 0.2786], ["S", "2b", 0, 0.5, 0.5]], "relaxed_in": "r²SCAN", "starting_structure": "a calculated one from the Materials Project", "slab": {"atoms": 35, "thickness_A": 23.5, "surface_cell": {"a": 4.13, "b": 6.34, "gamma": 109.0}}}, "ground_state": {"method": "r²SCAN", "program": "dft", "energy_above_hull_meV_per_atom": 44, "magnetic_order": "none"}, "notes_on_the_results": {"notes": ["The remaining notes are on the crystal's structure and ground state.", "The crystal lies 44 meV per atom above another structure of this formula, one built by analogy with a form of Zr₂N₂S, in space group P6_3/mmc."]}, "run_times": {"this_property": ["The learned potential PET-OMat, first guess at the structure, which DFT may not use (5 atoms): 8 s on 4 vCPUs (AMD EPYC).", "The learned potential PET-OMat, screening and relaxations of candidate slabs, 3 runs (at most 128 atoms): from 32 s (1 face) to 2.2 min (13 faces) on 16 vCPUs (AMD EPYC), summing to 3.3 min.", "r²SCAN relaxation in a fixed cell, 6 runs (cell with vacuum): from 11 s (20 atoms, 15 k-points, 5 steps) to 36 s (35 atoms, 16 k-points, 5 steps) on 16 vCPUs (Intel Xeon), summing to 2.3 min.", "r²SCAN single point, 9 runs: from 6 s (5 atoms, 200 k-points) to 39 s (30 atoms, 16 k-points, cell with vacuum) on 4 vCPUs (Intel Xeon), summing to 3.3 min.", "r²SCAN single point, 3 runs (cell with vacuum): from 14 s (30 atoms, 36 k-points) to 20 s (35 atoms, 25 k-points) on 16 vCPUs (Intel Xeon), summing to 52 s.", "r²SCAN single point with band energies, 3 runs (cell with vacuum): from 30 s (40 atoms, 16 k-points, bands at 38 k-points) to 49 s (35 atoms, 25 k-points, bands at 32 k-points) on 16 vCPUs, summing to 2.0 min.", "r²SCAN single point with band energies, 2 runs (5 atoms, bands at 1 k-point): 4 s (144 k-points) and 4 s (100 k-points) on 4 vCPUs (Intel Xeon).", "HSE06 single point with band energies (5 atoms, 144 k-points, bands at 3 k-points): 9 s on 16 vCPUs (AMD EPYC).", "HSE06 single point, 3 runs (cell with vacuum): from 41 s (25 atoms, 9 k-points) to 1.9 min (30 atoms, 9 k-points) on 16 vCPUs (Intel Xeon), summing to 3.4 min.", "Together these used 3.5 vCPU-hours.", "These runs were for 3 cuts of its faces together."]}}